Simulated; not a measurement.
{"formula": "Y2PdPt", "space_group": "P2_1/m", "property": "plasma frequency and Fermi velocity", "method": {"name": "r²SCAN", "program": "The DFT code and BoltzTraP2 26.3.1", "known_error": "In our tests on 28 metals, its plasma frequencies missed the measured ones by 13% in the median and were mostly too high, most of all in the magnets Fe and FeSn, at 1.7 and 2.6 times the measured."}, "notes": ["BoltzTraP2 interpolated the bands from 2392 irreducible k-points. The sums over the Fermi surface are at 300 K, without spin–orbit coupling. The plasma frequency is Drude's, unscreened. All electrons are taken to have one mean free path λ, which isn't calculated. Correlations that make electrons heavier are left out."], "values": {"plasma_frequency_eV": 4.31, "rms_fermi_velocity_1e5_m_per_s": 4.97, "resistivity_times_mean_free_path_1e-16_ohm_m2": 13.9, "lowest_plasma_frequency_eV": 3.35, "highest_plasma_frequency_eV": 5.04, "resistivity_times_mean_free_path_along_best_axis_1e-16_ohm_m2": 10.3, "resistivity_times_mean_free_path_along_worst_axis_1e-16_ohm_m2": 22.9}, "structure": {"cell": {"a": 5.577, "b": 4.504, "c": 7.511, "beta": 109.75}, "sites": [["Y", "2e", 0.2223, 0.25, 0.4338], ["Y", "2e", 0.2287, 0.25, 0.9284], ["Pd", "2e", 0.6771, 0.25, 0.7942], ["Pt", "2e", 0.6676, 0.25, 0.2924]], "relaxed_in": "r²SCAN", "starting_structure": "a calculated one from the Open Quantum Materials Database"}, "ground_state": {"method": "r²SCAN", "program": "dft", "energy_above_hull_meV_per_atom": 0, "magnetic_order": "none"}, "notes_on_the_results": {"notes": ["The plasma frequency is 5.04 eV along b, 4.38 along c and 3.35 normal to the bc plane, with a root mean square of 4.31. On their own k-mesh, these sums have 0.64 states per eV and atom at the Fermi level.", "The resistivity times λ is 10.3 × 10⁻¹⁶ Ω m² along b, 13.3 at 2° from c and 22.9 at 2° from the normal to the bc plane, with a harmonic mean of 13.9."]}, "run_times": {"this_property": ["r²SCAN single point with band energies, 8 runs (8 atoms, 240 k-points): from 11 s (bands at 126 k-points) to 24 s (bands at 1,196 k-points) on 16 vCPUs (AMD EPYC), summing to 2.2 min.", "BoltzTraP2, band interpolation and Boltzmann transport, 4 runs (8 atoms, 5 bands): from 3 s (320 irreducible k-points) to 28 s (2,392 irreducible k-points) on 4 vCPUs (Intel Xeon), summing to 42 s.", "Together these used 39 vCPU-minutes."]}}